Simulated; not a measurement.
{"formula": "InIrSe3", "space_group": "P3", "property": "orbital make-up of the electronic states", "method": {"name": "r²SCAN, with Löwdin's projections of the states", "program": "our DFT code", "known_error": "In our tests on 61 crystals, our DFT code and VASP agreed within 0.05 eV on a centre and 1 point on a share nine times in ten, but another choice of orbitals often changes a share by 10 to 60% of itself, and typically moves a centre by 0.1 eV, or by 0.3 for an early metal's d and 0.7 for a metal's p."}, "notes": ["Our DFT code projects the states on free atoms' orbitals, made orthogonal by Löwdin's method, and our own script averages over energy, so counts and shares are approximate.", "A shell's centre is the mean energy of the middle 80% of its filled states, over all its element's atoms, and its marks are the means around their 10% and 90% points. Its count includes its share of the bonds, so a formally empty shell has one too.", "Energies are from the valence-band top, and states are counted down to −12 eV, or −17 for In 5s, In 5p and Se 4p. A shell may have gaps between its marks, so its centre is a mean and needn't be a level. Weight in a distant band can pull a mark far out, and the centre too.", "The shares of the highest filled and the lowest empty state are means over any states that are degenerate with them. Those within 0.3 eV can differ, since a flatter band nearby can outweigh that state.", "The rest of the states lies in shells that aren't named, such as most elements' outer s, or in no orbital, as between the atoms. Most metals' empty p shells aren't projected on, so their neighbours' counts and shares take in part of that weight.", "These states are calculated without spin–orbit coupling, which would split In 5p, Ir 5d and Se 4p."], "caution": "The crystal's structure or ground state is in some doubt; see the notes after the results.", "structure": {"cell": {"a": 6.663, "c": 6.213}, "sites": [["In", "1a", 0, 0, 0], ["In", "1b", "1/3", "2/3", 0.4931], ["Ir", "1a", 0, 0, 0.4503], ["Ir", "1c", "2/3", "1/3", 0.4937], ["Se", "3d", 0.3159, 0.2912, 0.6884], ["Se", "3d", 0.3597, 0.0226, 0.262]], "relaxed_in": "r²SCAN", "starting_structure": "a calculated one from the Alexandria database"}, "values": {"filled_shells": {"In 5s": {"electrons_per_atom": 1.1, "centre_eV": -5.74, "lower_mark_eV": -11.7, "upper_mark_eV": -1.6}, "In 5p": {"electrons_per_atom": 1.6, "centre_eV": null, "lower_mark_eV": null, "upper_mark_eV": -1.2}, "Ir 5d": {"electrons_per_atom": 7.7, "centre_eV": -2.49, "lower_mark_eV": -4.9, "upper_mark_eV": -0.5}, "Se 4p": {"electrons_per_atom": 4.4, "centre_eV": -3.07, "lower_mark_eV": -5.8, "upper_mark_eV": -0.6}}, "shares_within_0.3_eV_of_the_valence_band_top_percent": {"Se 4p": 58, "Ir 5d": 36, "In 5p": 3, "In 5s": 1, "the rest": 3}, "shares_within_0.3_eV_of_the_conduction_band_bottom_percent": {"Se 4p": 40, "In 5s": 34, "Ir 5d": 12, "In 5p": 2, "the rest": 12}, "shares_of_the_highest_filled_state_percent": {"Se 4p": 52, "Ir 5d": 42, "In 5p": 4, "the rest": 3}, "shares_of_the_lowest_empty_state_percent": {"Se 4p": 40, "In 5s": 33, "Ir 5d": 13, "In 5p": 2, "the rest": 12}}, "ground_state": {"method": "r²SCAN", "program": "our DFT code", "energy_above_hull_meV_per_atom": 81, "magnetic_order": "none"}, "notes_on_the_results": {"notes": ["Part of In 5p lies far down, among the s bands, which pull its lower mark down to −13.7 eV, and can pull its centre too, which comes out at −6.35 eV, so neither is given as a value.", "The remaining notes are on the crystal's structure and ground state.", "In r²SCAN, a gap as narrow as this crystal's is often half the real one, or less."]}, "run_times": {"this_property": ["Our DFT code, r²SCAN single point with density of states (10 atoms, 5×5×5 k-mesh, 900-point k-mesh for the density of states): 56 s on 16 vCPUs (Intel Xeon)."]}}